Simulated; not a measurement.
{"formula": "AgIn5Te4Se4", "space_group": "P-42m", "property": "orbital make-up of the electronic states", "method": {"name": "r²SCAN+rVV10, with Löwdin's projections of the states", "program": "our DFT code", "known_error": "In our tests on 61 crystals, our DFT code and VASP agreed within 0.05 eV on a centre and 1 point on a share nine times in ten, but another choice of orbitals often changes a share by 10 to 60% of itself, and typically moves a centre by 0.1 eV, or by 0.3 for an early metal's d and 0.7 for a metal's p."}, "notes": ["Our DFT code projects the states on free atoms' orbitals, made orthogonal by Löwdin's method, and our own script averages over energy, so counts and shares are approximate.", "A shell's centre is the mean energy of the middle 80% of its filled states, over all its element's atoms, and its marks are the means around their 10% and 90% points. Its count includes its share of the bonds, so a formally empty shell has one too.", "Energies are from the valence-band top, and states are counted down to −12 eV, or −17 for In 5s, In 5p, Te 5s, Te 5p and Se 4p. A shell may have gaps between its marks, so its centre is a mean and needn't be a level. Weight in a distant band can pull a mark far out, and the centre too.", "The shares of the highest filled and the lowest empty state are means over any states that are degenerate with them. Those within 0.3 eV can differ, since a flatter band nearby can outweigh that state.", "The rest of the states lies in shells that aren't named, such as most elements' outer s, or in no orbital, as between the atoms. Most metals' empty p shells aren't projected on, so their neighbours' counts and shares take in part of that weight.", "These states are calculated without spin–orbit coupling, which would split In 5p, Se 4p and Te 5p.", "The remaining notes are on the crystal's structure and ground state.", "r²SCAN+rVV10 puts Cu's and Ag's filled d levels too high, so such a compound's gap is typically 0.6 to 1.1 eV too narrow, and can close."], "caution": "Some of these results are doubtful; see the notes after them.", "structure": {"cell": {"a": 6.08, "c": 11.983}, "sites": [["Ag", "1a", 0, 0, 0], ["In", "1b", 0.5, 0.5, 0.5], ["In", "4m", 0, 0.5, 0.2634], ["Te", "4n", 0.2735, 0.2735, 0.1215], ["Se", "4n", 0.2318, 0.2318, 0.6023]], "relaxed_in": "r²SCAN+rVV10", "starting_structure": "a calculated one, made by putting other elements into a structure from the Materials Project or the Crystallography Open Database and relaxing it with the learned potential PET-OMat"}, "values": {"filled_shells": {"Ag 4d": {"electrons_per_atom": 9.9, "centre_eV": -3.76, "lower_mark_eV": -4.3, "upper_mark_eV": -2.0}, "In 5s": {"electrons_per_atom": 1.1, "centre_eV": -6.41, "lower_mark_eV": -12.0, "upper_mark_eV": -4.0}, "In 5p": {"electrons_per_atom": 1.6, "centre_eV": null, "lower_mark_eV": null, "upper_mark_eV": -1.8}, "Te 5s": {"electrons_per_atom": 1.7, "centre_eV": -10.96, "lower_mark_eV": -11.6, "upper_mark_eV": -6.8}, "Te 5p": {"electrons_per_atom": 4.4, "centre_eV": -2.38, "lower_mark_eV": -5.0, "upper_mark_eV": -0.6}, "Se 4p": {"electrons_per_atom": 4.5, "centre_eV": -3.34, "lower_mark_eV": -6.0, "upper_mark_eV": -1.7}}, "shares_within_0.3_eV_of_the_valence_band_top_percent": {"Te 5p": 79, "Ag 4d": 8, "Se 4p": 5, "In 5p": 4, "In 5s": 1, "Te 5s": 1, "the rest": 3}, "shares_within_0.3_eV_of_the_conduction_band_bottom_percent": {"In 5s": 35, "Te 5p": 27, "Se 4p": 11, "In 5p": 8, "Te 5s": 3, "Ag 4d": 1, "the rest": 14}, "shares_of_the_highest_filled_state_percent": {"Te 5p": 85, "Ag 4d": 8, "Se 4p": 2, "In 5s": 1, "In 5p": 1, "Te 5s": 1, "the rest": 2}, "shares_of_the_lowest_empty_state_percent": {"In 5s": 40, "Te 5p": 25, "Se 4p": 9, "In 5p": 6, "Te 5s": 4, "Ag 4d": 1, "the rest": 16}}, "ground_state": {"method": "r²SCAN+rVV10", "program": "our DFT code", "energy_above_hull_meV_per_atom": 11, "magnetic_order": "none"}, "notes_on_the_results": {"notes": ["Part of In 5p lies far down, among the s bands, which pull its lower mark down to −12.9 eV, and can pull its centre too, which comes out at −5.16 eV, so neither is given as a value.", "At the conduction-band bottom the band is so light that few k-points lie near it, so the shares within 0.3 eV of it may be off by 10 points."]}, "run_times": {"this_property": ["Our DFT code, r²SCAN+rVV10 single point with density of states (14 atoms, 75 k-points, 405-point k-mesh for the density of states): 43 s on 16 vCPUs (AMD EPYC)."]}}